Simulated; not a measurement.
{"formula": "SrCuZnAl", "space_group": "R3m", "property": "optical response and colour of a metal", "method": {"name": "r²SCAN", "program": "dft", "known_error": "In our tests on 21 metals, its reflectance near 633 nm missed the measured one by 4 percentage points in the median, but by 19 to 28 in copper, TiN and AuAl₂, and in an earlier test by 38 in VN."}, "notes": ["The spectrum is that of independent particles, without local fields or spin–orbit coupling. The free electrons' damping isn't calculated, but taken as 0.1 eV. The transitions between bands are smeared by 0.1 eV, and their lifetimes, which would smooth peaks and dips, are left out.", "A reflectance is a flat surface's at normal incidence, and the colour is that of its mirror reflection in daylight. They and ε are means over polarisations. The film is free-standing and has that mean ε, and the sunlight is AM1.5G. The sphere is far smaller than the wavelength, and a value for a range is a mean over photon energy. The dip is the lowest clear local minimum from 390 to 750 nm, and its place is only rough.", "r²SCAN puts the filled d bands of Cu too high, so any transitions from them begin too low, in a true metal by some tenths of an eV.", "The lowest plasmon is taken as the first energy at which ε₁ rises through zero with an ε₂ under 2, or under 5 if that zero is sharp. The strongest peak of energy loss can lie far higher. Over 8 eV ε₁ often grazes zero, so the plasmon can be many eV wide, and another zero could have counted. Its energy hasn't been tested against measurement."], "structure": {"cell": {"a": 4.31, "c": 16.472}, "sites": [["Sr", "3a", 0, 0, 0], ["Cu", "3a", 0, 0, 0.1878], ["Zn", "3a", 0, 0, 0.8074], ["Al", "3a", 0, 0, 0.5099]], "relaxed_in": "r²SCAN", "starting_structure": "a calculated one from the Alexandria database"}, "values": {"unscreened_plasma_energy_of_free_electrons_eV": 5.29, "least_unscreened_plasma_energy_over_polarisations_eV": 3.23, "polarisation_of_plasmon_and_onset": "across c", "lowest_plasmon_eV": 11.18, "interband_onset_eV": null, "reflectance_percent": {"450 nm": 44, "550 nm": 51, "633 nm": 57, "650 nm": 60}, "permittivity_at_633_nm": {"ε1": -5.5, "ε2": 7.9}, "dip_in_reflectance": {"wavelength_nm": 400, "reflectance_percent": 35}, "interband_ε2": {"0.5 eV": 50, "0.75 eV": 15, "1 eV": 21, "1.25 eV": 19, "1.5 eV": 15, "2 eV": 7.8, "3 eV": 6.2, "5 eV": 4.5}, "plasmonic_quality_−ε1/ε2_at_633_nm": 0.69, "colour_CIELAB": {"L*": 77, "a*": -1, "b*": 7, "C*": 7}, "sunlight_absorbed_by_an_opaque_piece_percent": 38, "daylight_through_a_10_nm_film_percent": 42, "width_of_hyperbolic_range_eV": 0.0, "absorption_of_a_small_sphere_in_water_um2_per_um3": {"400 to 700 nm": 29, "700 to 1350 nm": 6.2}, "mean_interband_ε2_from_800_to_2500_nm": 20}, "ground_state": {"method": "r²SCAN", "program": "dft", "energy_above_hull_meV_per_atom": 19, "magnetic_order": "none"}, "notes_on_the_results": {"notes": ["The free electrons' plasma energy is 5.29 eV (6.1 across c and 3.2 along c). The plasmon is given for light polarised across c, where the crystal conducts best. With the transitions between bands, the lowest plasmon lies at 11.18 eV, where that polarisation's ε₁ rises through zero and ε₂, with the free electrons' part, is 0.55.", "Up to 8 eV, the mean ε₂ of the transitions between bands has a local peak of 9.2 at 3.5 eV. For light polarised across c, the ε₂ of the transitions between bands is already over 1 at 0.3 eV, the lowest energy that is looked at, so no onset is given. A clear window, in which it stays under 1 just above the plasmon, is looked for only where the plasmon lies under 5 eV.", "At 633 nm, by axis, ε is −7.7 + 8.0i across c and −1.0 + 7.7i along c. Depending on the polarisation, it reflects 64% across c and 41% along c, a contrast of 24 points by the unrounded values.", "Between 0.5 and 5 eV, a small sphere of it in water absorbs with its most prominent peak at 2.81 eV, where its cross-section for each volume is 42 μm² per μm³ and ε is −3.2 + 6.1i for the polarisation that absorbs most. By 5 eV that cross-section has risen further, to 131. The sphere's plasmon needs ε₁ near −3.5 and a small ε₂.", "From 2.15 eV to 4.80 eV, ε₁ is negative for one polarisation and positive for another, and that is the widest of several such stretches. But to count as hyperbolic it has to be larger in size than ε₂ in both, and no such range is 0.05 eV wide. Within that stretch it comes nearest at 3.92 eV, where ε is −5.1 + 6.8i across c and 3.0 + 6.7i along c."]}, "run_times": {"this_property": ["r²SCAN single point with independent-particle optics (4 atoms, 700 k-points, 175-point k-mesh for the optics, 54 bands, k·p interpolation between the k-points): 34 s on 4 vCPUs (AMD EPYC)."]}}